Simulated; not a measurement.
{"formula": "Tl2Cu2PuS4", "space_group": "C2/m", "property": "a calculation that gave no result", "of": {"calculation": "an absorption spectrum", "settings": {"gap": "HSE06", "wavelength": 589, "thickness": 500}}, "method": {"name": "an absorption spectrum, for the crystal as relaxed in r²SCAN", "program": "dft"}, "notes": ["The remaining notes are on the crystal's structure and ground state.", "A partly filled 5f shell has several states in r²SCAN, and a calculation can end in one that is up to 0.1 eV per atom above the lowest, with another gap and another ranking of the magnetic orders.", "With spin–orbit coupling a gap in r²SCAN is usually too narrow, so it needn't be nearer the real one than the gap without.", "r²SCAN can choose the wrong magnetic order, or give one to a crystal that really has none."], "caution": "The crystal's structure or ground state is in some doubt; see the notes after the results.", "structure": {"cell": {"a": 14.315, "b": 3.941, "c": 7.648, "beta": 109.36}, "sites": [["Tl", "4i", 0.139, 0, 0.5701], ["Cu", "4i", 0.318, 0, 0.0149], ["Pu", "2a", 0, 0, 0], ["S", "4i", 0.1987, 0, 0.1672], ["S", "4i", 0.476, 0, 0.227]], "relaxed_in": "r²SCAN", "starting_structure": "a calculated one from the Alexandria database"}, "ground_state": {"method": "r²SCAN", "program": "dft", "energy_above_hull_meV_per_atom": 0, "magnetic_order": "antiferromagnetic"}, "notes_on_the_results": {"notes": ["The electrons settled in another state when the spectrum was calculated.", "The remaining notes are on the crystal's structure and ground state.", "The ground state's moments on plutonium are the spins alone, without the orbital moments that spin–orbit coupling brings. The real moments on plutonium, and their order, may be quite different, or they may vanish.", "In r²SCAN, a gap as narrow as this crystal's is often half the real one, or less."]}, "run_times": {"this_calculation": ["r²SCAN single point with independent-particle optics (18 atoms, 96 k-points, 100 empty bands, k·p interpolation between the k-points, spin-polarised): 64 min on 16 vCPUs (Intel Xeon)."]}}